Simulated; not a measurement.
{"formula": "TlPuTiCl6", "space_group": "C2/c", "property": "magnetic ground state among collinear orders", "method": {"name": "r²SCAN+U+rVV10 (U = 1.4 eV on Ti)", "program": "dft", "known_error": "On oxides and halides with a U in our tests, it told rightly whether a magnet has a net moment or is an antiferromagnet in 158 of 184, missed measured ordered moments by 0.3 μB on average, and gave an order to 10 of 11 that really have none."}, "notes": ["The moments are spins alone, and a site's is that within a sphere whose radius is about 0.4 of its atom's shortest bond.", "The values with spin–orbit coupling rest on a further run, with no atom moved and the spins started along c. All the others leave it out. A small change in an actinide's spin doesn't show that the coupling matters little.", "A partly filled 5f shell has several states in r²SCAN, and a calculation can end in one that is up to 0.1 eV per atom above the lowest, with another gap and another ranking of the magnetic orders.", "The moments on plutonium are the spins alone, without the orbital moment, which opposes the spin and is usually as large or larger. The real moments on plutonium, and their order, may be quite different, or they may vanish. With five 5f electrons plutonium's real moment is about 1 μB at most, and with six it is zero, so a larger spin here doesn't mean a larger real moment.", "r²SCAN puts the filled 5f levels of plutonium too high and the empty ones too low, so the real gap may be much wider than r²SCAN's, as it was by 1.5 to 2 eV in our tests of three dioxides.", "With a U, an order of the d orbitals can distort a crystal far more than it really does."], "caution": "Some of these results are doubtful; see the notes after them.", "structure": {"cell": {"a": 6.991, "b": 11.616, "c": 13.448, "beta": 90.73}, "sites": [["Tl", "4a", 0, 0, 0], ["Pu", "4e", 0, 0.3334, 0.25], ["Ti", "4e", 0, 0.6638, 0.25], ["Cl", "8f", 0.1282, 0.4904, 0.8666], ["Cl", "8f", 0.1728, 0.1859, 0.8572], ["Cl", "8f", 0.2091, 0.1786, 0.362]], "relaxed_in": "r²SCAN+U+rVV10 (U = 1.4 eV on Ti)", "starting_structure": "a calculated one from the Alexandria database"}, "values": {"magnetic_order": "ferromagnetic", "kind_of_order_is_decided_in_this_method": false, "net_moment_μB_per_formula_unit": 7.0, "magnetisation_T": 0.3, "site_moments_μB": {"Pu": 4.79, "Ti": 1.49}, "with_spin_orbit": {"sizes_of_spin_moments_μB": {"Pu": 4.61, "Ti": 1.5}, "net_spin_moment_μB_per_formula_unit": 6.85}, "without_it_on_the_same_k_points": {"sizes_of_spin_moments_μB": {"Pu": 4.79, "Ti": 1.49}, "net_spin_moment_μB_per_formula_unit": 7.0}, "list_of_orders": [{"order": "parallel spins", "energy_meV_per_magnetic_atom": 0}, {"order": "spins opposed in none of the Pu–Ti pairs at 3.84 Å, none at 4.01 Å and half at 6.72 Å", "energy_meV_per_magnetic_atom": 0.1}, {"order": "spins opposed in none of the Pu–Ti pairs at 3.84 Å, none at 4.01 Å and all at 6.72 Å", "energy_meV_per_magnetic_atom": 0.1}, {"order": "spins opposed in none of the Pu–Ti pairs at 3.84 Å, half at 4.01 Å and none at 6.72 Å", "energy_meV_per_magnetic_atom": 2.0}, {"order": "spins opposed in all of the Pu–Ti pairs at 3.84 Å, half at 4.01 Å and all at 6.72 Å", "energy_meV_per_magnetic_atom": 22}, {"order": "Pu opposed to Ti (spins opposed in all of the Pu–Ti pairs at 3.84 Å, all at 4.01 Å and all at 6.72 Å)", "energy_meV_per_magnetic_atom": 31}]}, "ground_state": {"method": "r²SCAN+U+rVV10", "program": "dft", "energy_above_hull_meV_per_atom": 62}, "notes_on_the_results": {"notes": ["By their coarse meshes of k-points, the list's energies can be several meV off.", "The crystal's relaxation began in space group P-31c with 18 atoms in the primitive cell, and didn't keep that symmetry.", "The magnetic order is undecided, since the lowest states are too close to rank with confidence. One of them has opposed spins and no net moment, and the values are for another.", "This is the lowest state found from 24 collinear starts. The list's distances and energies, per Pu or Ti atom, are from rougher runs with fewer k-points, on the structure relaxed from parallel spins. The list leaves out further states, from +2.0 up.", "The electrons with a U may settle in several states, and this is the lowest that a search found in this cell. The orbitals with a U have less symmetry than the starting structure, and the atoms were free to follow."]}}